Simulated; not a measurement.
{"series": "Zn between the atoms in different crystals, at a charge of +1, as a scatterer of heat", "what_changes": "the host, in order of its own conductivity", "about": "These values are gathered from the members' own records, and the series may have further members that aren't given here. A pair of members is compared in the methods that have both. The methods disagree on it if two put it in opposite orders, each by more than any stated margin, and it's otherwise too close to tell if one is within that margin. Signs are counted likewise. A percentage is null where the mean size is within the margin. Agreement between methods doesn't show that they're right.", "quantities": [{"quantity": "the thermal resistivity that 1e20 defects per cm³ add at 300 K, in m K/kW", "methods_and_checks": ["Each value is from VASP's force constants in that method, our T-matrix for one defect, and phono3py's Boltzmann equation, with our own sum over the three lowest branches. HSE06 and PBEsol take part of their force constants from r²SCAN, so the three aren't independent. Scattering by free carriers is left out, and for dopants that give them the measured added resistivity is typically four times r²SCAN's. For other impurities r²SCAN's is typically off by a factor of 1.6, either way. Both missed our pass mark of 1.5. Defects nearly always lower the conductivity, so the tally of signs says little here."], "members": [{"member": "GaAs", "r²SCAN": 15.5, "HSE06": 14.0, "PBEsol": 16.6}, {"member": "Si", "r²SCAN": 7.47, "HSE06": 7.22, "PBEsol": 8.41}], "agreement": {"all methods": {"on_each_member's_sign": {"agree": 2, "disagree": 0}, "on_each_pair's_order": {"agree": 1, "disagree": 0}}, "HSE06 against r²SCAN": {"on_each_member's_sign": {"agree": 2, "disagree": 0}, "on_each_pair's_order": {"agree": 1, "disagree": 0}, "mean_difference": -0.875, "mean_absolute_difference_as_percent_of_the_mean_size": 7.6, "mean_absolute_difference_in_changes_between_members_as_percent_of_their_mean_size": 15.6}, "PBEsol against r²SCAN": {"on_each_member's_sign": {"agree": 2, "disagree": 0}, "on_each_pair's_order": {"agree": 1, "disagree": 0}, "mean_difference": 1.02, "mean_absolute_difference_as_percent_of_the_mean_size": 8.9, "mean_absolute_difference_in_changes_between_members_as_percent_of_their_mean_size": 2.0}}}, {"quantity": "the fall in the conductivity, as a mean over directions, at 300 K with 1e20 defects per cm³, in per cent", "methods_and_checks": ["Each value is from VASP's force constants in that method, our T-matrix for one defect, and phono3py's Boltzmann equation, with our own sum over the three lowest branches. HSE06 and PBEsol take part of their force constants from r²SCAN, so the three aren't independent. Scattering by free carriers is left out, and for dopants that give them the measured added resistivity is typically four times r²SCAN's. For other impurities r²SCAN's is typically off by a factor of 1.6, either way. Both missed our pass mark of 1.5. Defects nearly always lower the conductivity, so the tally of signs says little here."], "members": [{"member": "GaAs", "r²SCAN": 40.1, "HSE06": 39.7, "PBEsol": 38.0}, {"member": "Si", "r²SCAN": 54.3, "HSE06": 54.7, "PBEsol": 51.7}], "agreement": {"margin": 1.0, "all methods": {"on_each_member's_sign": {"agree": 2, "disagree": 0}, "on_each_pair's_order": {"agree": 1, "disagree": 0}}, "HSE06 against r²SCAN": {"on_each_member's_sign": {"agree": 2, "disagree": 0}, "on_each_pair's_order": {"agree": 1, "disagree": 0}, "mean_difference": 0.0, "mean_absolute_difference_as_percent_of_the_mean_size": 0.8, "mean_absolute_difference_in_changes_between_members_as_percent_of_their_mean_size": 5.6}, "PBEsol against r²SCAN": {"on_each_member's_sign": {"agree": 2, "disagree": 0}, "on_each_pair's_order": {"agree": 1, "disagree": 0}, "mean_difference": -2.35, "mean_absolute_difference_as_percent_of_the_mean_size": 5.0, "mean_absolute_difference_in_changes_between_members_as_percent_of_their_mean_size": 3.5}}}]}